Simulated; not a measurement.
{"formula": "Sc3HfZr4", "space_group": "Pmm2", "property": "optical response and colour of a metal", "method": {"name": "r²SCAN", "program": "dft", "known_error": "In our tests on 21 metals, its reflectance near 633 nm missed the measured one by 4 percentage points in the median, but by 19 to 28 in copper, TiN and AuAl₂, and in an earlier test by 38 in VN."}, "notes": ["The spectrum is that of independent particles, without local fields or spin–orbit coupling. The free electrons' damping isn't calculated, but taken as 0.1 eV. The transitions between bands are smeared by 0.1 eV, and their lifetimes, which would smooth peaks and dips, are left out.", "A reflectance is a flat surface's at normal incidence, and the colour is that of its mirror reflection in daylight. They and ε are means over polarisations. The film is free-standing and has that mean ε, and the sunlight is AM1.5G. The sphere is far smaller than the wavelength, and a value for a range is a mean over photon energy.", "The lowest plasmon is taken as the first energy at which ε₁ rises through zero with an ε₂ under 2, or under 5 if that zero is sharp. The strongest peak of energy loss can lie far higher. Over 8 eV ε₁ often grazes zero, so the plasmon can be many eV wide, and another zero could have counted. Its energy hasn't been tested against measurement."], "structure": {"cell": {"a": 3.196, "b": 4.973, "c": 11.786}, "sites": [["Sc", "1a", 0, 0, 0], ["Sc", "1b", 0, 0.5, 0.1308], ["Sc", "1c", 0.5, 0, 0.5018], ["Hf", "1d", 0.5, 0.5, 0.6306], ["Zr", "1a", 0, 0, 0.7415], ["Zr", "1b", 0, 0.5, 0.3915], ["Zr", "1c", 0.5, 0, 0.2426], ["Zr", "1d", 0.5, 0.5, 0.8825]], "relaxed_in": "r²SCAN", "starting_structure": "a calculated one from the Alexandria database"}, "values": {"unscreened_plasma_energy_of_free_electrons_eV": 3.12, "least_unscreened_plasma_energy_over_polarisations_eV": 2.44, "polarisation_of_plasmon_and_onset": "along a", "lowest_plasmon_eV": 15.13, "interband_onset_eV": null, "reflectance_percent": {"450 nm": 56, "550 nm": 55, "633 nm": 54, "650 nm": 54}, "permittivity_at_633_nm": {"ε1": 2.0, "ε2": 23}, "interband_ε2": {"0.5 eV": 62, "0.75 eV": 38, "1 eV": 28, "1.25 eV": 23, "1.5 eV": 24, "2 eV": 23, "3 eV": 15, "5 eV": 6.4}, "colour_CIELAB": {"L*": 79, "a*": 0, "b*": 0, "C*": 1}, "sunlight_absorbed_by_an_opaque_piece_percent": 43, "daylight_through_a_10_nm_film_percent": 21, "width_of_hyperbolic_range_eV": 0.0, "absorption_of_a_small_sphere_in_water_um2_per_um3": {"400 to 700 nm": 14, "700 to 1350 nm": 5.6}, "mean_interband_ε2_from_800_to_2500_nm": 32}, "ground_state": {"method": "r²SCAN", "program": "dft", "energy_above_hull_meV_per_atom": 75, "magnetic_order": "none"}, "notes_on_the_results": {"notes": ["The free electrons' plasma energy is 3.12 eV (3.8 along a, 2.9 along b and 2.4 along c). The plasmon is given for light polarised along a, where the crystal conducts best. That polarisation's ε₁ first rises through zero at 1.14 eV, but with an ε₂ of 18 that is too damped to count as a plasmon. The lowest zero that is sharp, or has little loss, is the plasmon at 15.13 eV.", "For light polarised along a, the ε₂ of the transitions between bands is already over 1 at 0.3 eV, the lowest energy that is looked at, so no onset is given. A clear window, in which it stays under 1 just above the plasmon, is looked for only where the plasmon lies under 5 eV.", "At 633 nm, by axis, ε is 4.2 + 19i along a, −1.1 + 23i along b and 2.8 + 27i along c. Depending on the polarisation, it reflects 50% along a, 57% along b and 57% along c, a contrast of 7 points.", "The absorption of a small sphere of it in water has no strong, clear peak between 0.5 and 5 eV, but rises to 83 μm² per μm³ by 5 eV. The sphere's plasmon needs ε₁ near −3.5 and a small ε₂.", "From 1.14 eV to 2.85 eV, ε₁ is negative for one polarisation and positive for another, and that is the widest of several such stretches. But to count as hyperbolic it has to be larger in size than ε₂ in both, and no such range is 0.05 eV wide. Within that stretch it comes nearest at 2.28 eV, where ε is 2.7 + 18i along a, −2.1 + 19i along b and −3.9 + 25i along c."]}, "run_times": {"this_property": ["r²SCAN single point with independent-particle optics (8 atoms, 308 k-points, 154-point k-mesh for the optics, 149 bands, k·p interpolation between the k-points): 3.4 min on 4 vCPUs (Intel Xeon)."]}}